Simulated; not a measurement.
{"property": "formation energy and charge levels of a defect in a 2D semiconductor or insulator", "host": "monolayer MoSSe (Janus 2H)", "formula": "MoSSe", "defect": "Se on a site of S", "symbol": "Se_S", "series": ["Atoms on a site of S, in monolayer MoSSe, with what is put in changing", "Monolayers with Se on the site of an anion, with the host changing"], "method": "Plane-wave PAW DFT in our DFT code, on a free-standing monolayer that repeats only in its plane, with no symmetry and no vibrations. r²SCAN+rVV10 made 54 rough relaxations in a cell of 48 sites at one k-point, from different sites, remade bonds, random moves and net spins, and from the lowest neutral shapes among 120 relaxations in the learned potential PET-MAD and in another. r²SCAN+rVV10 relaxed the lowest few at each charge in the main cell of 108 sites at Γ, and HSE06, which has no dispersion here, relaxed the lowest few of those, and each charge's shape at the next. r²SCAN+rVV10 also tried HSE06's lowest. rev-vdW-DF2 relaxed only r²SCAN+rVV10's lowest, or failing that HSE06's. Each of these three functionals has its own lattice, which is held. Forces were brought under 0.025 eV/Å. The charges from −2 to +2 were tried. The screened hybrid is a single point on HSE06's structure. It is r²SCAN with a share of exact exchange that follows the sheet's calculated screening, from 6% at short range to 100% at long range. Spin–orbit coupling is only in the values that name it, which are single points with any moment along the normal. Each listed charge's lowest state in the main cell was tested by our DFT code's search for lower electronic states. A charged cell is corrected to a lone defect by our own form of the dielectric-slab correction (after Komsa and others, Phys. Rev. X 4, 031044), with r²SCAN+rVV10's static polarisabilities and the far atoms' potentials.", "lab_check_and_known_error": "This kind missed its lab check for levels, sites and ionisation energies, and passed it for the type of doping. The levels were measured by tunnelling in Mo and W dichalcogenides on substrates, while these sheets are free, and are themselves uncertain by 0.1 to 0.35 eV. With spin–orbit shifts added, HSE06's one-electron levels missed 21 measured depths by 0.30 eV on average (14% of the gap, against a mark of 10%), mostly by being shallower, and ordered 87% of clearly different pairs rightly. Its charge transition levels missed 12 by 0.29 eV (15%), the screened hybrid's by 0.27 (14%), and both ordered only 55% rightly. HSE06 had the measured type of doping in 24 of 26 cases, and the site, shape or spin in 10 of 14, some of them measured on thicker crystals, and two hosts' ionisation energies missed by 3% on average. Before doubtful measurements were set aside those were 25 of 29, 10 of 15 and, for three hosts, 6%. No formation energy was checked against a measurement. In r²SCAN+rVV10, and mostly in Mo and W dichalcogenides, a cell about twice as large moved formation energies and levels by 0.02 eV on average (under 1% of the mean energy or gap), though a shallow carrier's can move by 0.2. In that functional VASP repeated 49 formation energies to 0.02 eV on average (0.7% of their mean size), and 99 levels to under 0.01 eV (0.3% of the gap). In 59 cases from across this kind, a search with three times the starts found an HSE06 state that was over 0.1 eV lower (4% of a typical gap) at 10 of 195 charges, by up to 0.85 eV, though at none in a Mo or W dichalcogenide.", "definitions": "A defect counts as named while its guests stay near their sites and no other atom leaves its own by most of a bond. Other defects of the same atoms, such as swaps, weren't searched in full. Charge transition levels are thermodynamic, between the lowest shapes and spins found at each charge, and include the weakly screened energy of charging a sheet in vacuum. Of the band gaps, only the screened hybrid's and G₀W₀'s have that energy too, so a level just beyond another method's edge (a negative depth) can be inside a free sheet's gap. The screened hybrid's depths can be a few tenths of an eV too large, as its gap is mostly wider than G₀W₀'s and lacks spin–orbit coupling. A substrate or a dielectric would narrow the gap, and make donors and acceptors shallower. A carrier spreads over the cell if its mean weight on the outer half of the atoms is over 60% of that on all. A charge that is only such a carrier isn't counted, and a method that doesn't hold a charge has no value for its levels. A defect that is positive at mid-gap acts as a donor, and one that is negative as an acceptor, while a neutral one may still be a deep trap. There two charges are given where a level lies within 0.1 eV, and a neutral defect's spread carrier counts as given up. The screening length is 2π times the in-plane polarisability. One-electron levels are Kohn–Sham eigenvalues above that method's valence band, aligned by the far atoms with no charge correction. They're among the ten bands on either side of the last filled one, less those that spread over the cell. Without spin or spin–orbit coupling each holds two electrons. HSE06's solid reservoirs have r²SCAN+rVV10's cells, which are scaled to its own minimum unless they hold layers, chains or molecules. In a limit that is rich in one of the host's elements, the monolayer sets the other's, and no further compound is considered. A method in which the monolayer is unstable against its elements has no such limits. Heights count from the bent sheet, and nearest atoms are in Å from the defect's middle, with z along the normal. Moments are Hirshfeld's. A small v is a vacancy.", "notes": ["At the charge +2, r²SCAN+rVV10 didn't hold a further hole at the defect.", "At the charge +1, r²SCAN+rVV10 didn't hold a further hole at the defect.", "At the charge -1, HSE06 didn't hold a further electron at the defect.", "At the charge -2, r²SCAN+rVV10 didn't hold a further electron at the defect."], "host_values": {"vacuum": "Energies count from the mean of the two faces' vacuum levels. In HSE06 that of the S face, at positive z, lies 0.78 eV above the Se face's.", "lattice_constants_Å": {"HSE06": [3.215], "r²SCAN+rVV10": [3.237], "rev-vdW-DF2": [3.236]}, "bonds_in_HSE06_Å": {"Mo–S": [2.4], "Mo–Se": [2.5]}, "band_gap_eV": {"HSE06": 2.1, "screened hybrid": 2.59, "r²SCAN+rVV10": 1.67, "rev-vdW-DF2": 1.61, "r²SCAN+rVV10 with spin–orbit coupling": 1.6, "G₀W₀ from r²SCAN, on HSE06's structure": 2.33}, "valence_band_from_the_vacuum_eV": {"HSE06": -6.07, "screened hybrid": -6.33, "r²SCAN+rVV10": -5.88, "rev-vdW-DF2": -5.86, "r²SCAN+rVV10 with spin–orbit coupling": -5.82}, "static_screening_length_in_r²SCAN+rVV10_Å": 46.3, "formation_energy_eV_per_formula_unit": {"HSE06": -2.58, "r²SCAN+rVV10": -2.38, "rev-vdW-DF2": -2.23}}, "formation_energy_when_neutral_eV": {"from solid Se (P3_121) and α-S": {"HSE06": 0.24, "r²SCAN+rVV10": 0.31, "rev-vdW-DF2": 0.35}}, "charge_with_the_Fermi_level_at_mid_gap": {"HSE06": "0", "screened hybrid": "0", "r²SCAN+rVV10": "0", "rev-vdW-DF2": "0"}, "charges_stable_within_the_gap": {"HSE06": [0], "screened hybrid": [0]}, "charge_transition_levels": [], "agreement_of_the_methods": "HSE06, r²SCAN+rVV10 and rev-vdW-DF2 agree on the sign of the formation energy from the elements, and span 0.11 eV, or 31% of the largest. HSE06, screened hybrid, r²SCAN+rVV10 and rev-vdW-DF2 agree on its charge at mid-gap.", "states": [{"charge": 0, "method": "HSE06", "net_spin_μB": 0, "structure": "One Se lies 0.17 Å outwards from a site of S, with 3 Mo at 2.52 Å.", "Bader_charges_e": ["Se -0.46"], "one_electron_levels_in_the_gap_eV": {"HSE06": [], "r²SCAN+rVV10 with spin–orbit coupling": []}, "nearest_atoms": ["Se 0.00 0.00 1.80", "Mo 0.00 -1.88 0.12", "Mo -1.63 0.94 0.12", "Mo 1.63 0.94 0.12", "Se 0.00 0.00 -1.53", "S 3.24 0.00 1.62", "S 1.62 2.81 1.62", "S -3.24 0.00 1.62", "S -1.62 -2.80 1.62", "S -1.62 2.81 1.62", "S 1.62 -2.80 1.62"]}], "run_times": ["r²SCAN+rVV10 single point in our DFT code (48 atoms): 18 s on 4 vCPUs (AMD EPYC).", "r²SCAN+rVV10 rough relaxations of the search, up to eight in turn, in our DFT code, 14 runs (48 atoms): 37 to 1,042 s each on 4 vCPUs (AMD EPYC, Intel Xeon).", "relaxations with a learned potential, and not DFT (48 atoms): 10 s on one shared H100.", "relaxations with the learned potential PET-MAD, and not DFT (48 atoms): 142 s on 16 vCPUs (AMD EPYC).", "r²SCAN+rVV10 single point in our DFT code, 3 runs (108 atoms): 32 to 33 s each on 16 vCPUs (AMD EPYC).", "r²SCAN+rVV10 relaxation in our DFT code, 7 runs (108 atoms): 68 to 356 s each on 16 vCPUs (AMD EPYC, Intel Xeon).", "HSE06 single point in our DFT code (108 atoms): 18 s on one H200.", "HSE06 relaxation in our DFT code (108 atoms): 13 s on one H200.", "HSE06 relaxation in our DFT code (108 atoms): 747 s on 16 vCPUs (Intel Xeon).", "HSE06 search for a lower electronic state in our DFT code (108 atoms): 42 s on one H200.", "r²SCAN+rVV10 search for a lower electronic state in our DFT code (108 atoms): 247 s on 16 vCPUs (AMD EPYC).", "screened hybrid single point in our DFT code (108 atoms): 24 s on one H200.", "screened hybrid single point with a search for a lower electronic state in our DFT code (108 atoms): 40 s on one H200.", "rev-vdW-DF2 single point in our DFT code (108 atoms): 30 s on 16 vCPUs (AMD EPYC).", "rev-vdW-DF2 relaxation with a search for a lower electronic state in our DFT code (108 atoms): 80 s on 16 vCPUs (Intel Xeon).", "r²SCAN+rVV10 spin–orbit single point in our DFT code (108 atoms): 14 s on one H200.", "r²SCAN+rVV10 spin–orbit single point with a search for a lower electronic state in our DFT code (108 atoms): 24 s on one H200."]}